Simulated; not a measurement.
{"material": "amorphous HfSiO₄ on monolayer WSe₂", "family": "amorphous insulators on monolayer channels", "design": {"channel": "WSe2", "host": "Hf", "guest": "Si", "share": 0.5, "nitrogen": 0}, "what": "one periodic stack of amorphous HfSiO₄ and monolayer WSe₂, with two interfaces", "formula": "Hf21W12H8O88Se24Si21", "method": "A stack is periodic, with one perfect trigonal prismatic sheet of 12 formula units between the two faces of a film of the insulator. The film was melted and quenched alone by the learned potential PET-MAD, with every mass set to 25 u, and four hydrogens on each face, which extra anions balance (two H₂O in an oxide). Restraints kept it within 21 Å, the anions apart, and each hydrogen on an anion near its face. That potential, with D3's dispersion, laid the sheet on the film and set the stack's height. Then r²SCAN+rVV10 relaxed its atoms for up to about eight steps at Γ, and r²SCAN at one other k-point lined up the sheet and the film's middle by the potentials at their atoms. The insulator's edges are medians over 6 cells of the glass alone, which PET-MAD quenched and r²SCAN relaxed. They are from PBE0 with 1/ε∞ of exact exchange, in one snapshot of PET-MAD's zero-point and 300 K vibrations. The sheet is cut from the 2H crystal, as r²SCAN+rVV10 relaxes that. Its edges are the free sheet's in HSE06, each moved as spin–orbit coupling moves r²SCAN's. The code is our DFT code, but for the crystal, the spin–orbit shifts and the glass's ε∞, which are VASP's.", "check_against_measurements": {"summary": "This method failed its check, against 20 barriers for holes by photoemission on MoS₂ and WS₂ of one or more layers. A change of insulator was 1.31 eV off (root mean square), where 0.5 was allowed and predicting no change gives 1.28. The values were 1.0 eV off, and the worst, one each of TiO₂ and ZnO, 2.5 eV. Three changes of channel on silica were 0.95 eV off, against 0.57. Six conduction edges by internal photoemission were from 0.4 eV too low to 1.4 eV too high. These figures are from before hydrogen was tethered to the anions in the melt. The channel's gap, which the barrier for electrons subtracts, is unchecked, as are the density, the permittivity and the bonds.", "properties": {}}, "caveats": ["The barriers rest on the dipoles of the film's faces, which the potential and the assumed amount of hydrogen set, and the standard errors leave that out. The potential feels no long-range field, and nothing keeps a film unpolarised. So a stack's barriers are for the film's middle, between faces whose own can differ by 2 eV. An insulator that is grown on a sheet may meet it quite differently, and its screening of the sheet's gap isn't included.", "A stack has a gap if r²SCAN gives it over 0.3 eV at its one k-point. The others are averaged in, and the mean is unsound if they are the majority.", "By our own rule, a cell is partly crystallised if its cations' strongest Bragg peak is over half a perfect crystal's. Glassy ones have 0.15 to 0.4 of it, and some lie between.", "The hybrid's gaps of these glasses can miss those of real films by about 2 eV either way. Silica's is 9.9 eV against a measured 8.9 (Afanas'ev and Stesmans, 2000).", "The quick quench leaves defects in some films, such as molecules of water, or silicon with under four anions."], "against_photoemission": "This very pair wasn't compared. In the check's SiO₂ on multilayer WSe₂, the insulator's conduction edge over the channel's valence edge is 0.41 eV below one group's measured value. This design may miss by another amount.", "this_stack": {"electron_barrier_ev": 1.379, "hole_barrier_ev": 4.418, "r2scan_gap_at_one_k_point_ev": 2.295}, "mean_of_all_stacks": {"electron_barrier_ev": 1.395, "hole_barrier_ev": 4.403, "percent_with_a_gap": 100.0}, "partly_crystallised": false, "strongest_bragg_peak_of_the_cations": 0.201, "closest_pair_across_without_hydrogen": {"atoms": "Se–O", "angstrom": 2.91}, "hydrogens_on_no_anion": 0, "oxygens_with_two_or_more_hydrogens": 1, "silicons_with_under_four_anions": 0, "quench_ps": 14.4, "structure_from_learned_potential": {"lattice_angstrom": [[11.424, 0.0, 0.0], [-5.712, 9.894, 0.0], [0.0, 0.0, 27.49]], "sites_fractional": [["W", 0.1708, 0.6554, 0.0692], ["Se", 0.8364, 0.321, 0.0084], ["Se", 0.8342, 0.3184, 0.128], ["W", 0.3371, 0.9881, 0.0694], ["Se", 0.0037, 0.6552, 0.0093], ["Se", 0.0031, 0.6531, 0.1298], ["W", 0.1705, 0.1548, 0.0696], ["Se", 0.8378, 0.8199, 0.0108], ["Se", 0.8369, 0.8212, 0.1307], ["W", 0.3379, 0.4882, 0.0693], ["Se", 0.0032, 0.1532, 0.0088], ["Se", 0.0036, 0.1555, 0.1299], ["W", 0.5035, 0.8212, 0.0694], ["Se", 0.1707, 0.4883, 0.0088], ["Se", 0.1704, 0.4875, 0.1289], ["W", 0.5031, 0.3208, 0.0694], ["Se", 0.17, 0.9877, 0.0092], ["Se", 0.1717, 0.9893, 0.1304], ["W", 0.6696, 0.6539, 0.0703], ["Se", 0.3369, 0.3212, 0.0088], ["Se", 0.3373, 0.3218, 0.13], ["W", 0.837, 0.9878, 0.0699], ["Se", 0.5051, 0.6551, 0.0091], ["Se", 0.5028, 0.6547, 0.1302], ["W", 0.6681, 0.1525, 0.0683], ["Se", 0.3373, 0.8215, 0.0087], ["Se", 0.3367, 0.8213, 0.13], ["W", 0.8361, 0.4874, 0.0692], ["Se", 0.5023, 0.1543, 0.0083], ["Se", 0.5039, 0.1547, 0.1297], ["W", 0.005, 0.8218, 0.0704], ["Se", 0.6698, 0.4883, 0.0092], ["Se", 0.6697, 0.4866, 0.1301], ["W", 0.003, 0.3202, 0.0688], ["Se", 0.6708, 0.9861, 0.0086], ["Se", 0.6697, 0.9884, 0.1298], ["O", 0.4483, 0.1864, 0.7141], ["O", 0.7318, 0.5991, 0.6549], ["Hf", 0.4335, 0.7527, 0.8047], ["O", 0.5025, 0.7495, 0.2981], ["Si", 0.8329, 0.7097, 0.494], ["O", 0.5844, 0.346, 0.6391], ["O", 0.379, 0.4587, 0.2648], ["O", 0.0055, 0.4591, 0.7758], ["O", 0.1798, 0.5849, 0.6088], ["O", 0.8485, 0.0102, 0.8308], ["Hf", 0.8034, 0.5994, 0.3625], ["O", 0.9151, 0.4893, 0.3316], ["O", 0.2951, 0.6821, 0.467], ["O", 0.7053, 0.9399, 0.3945], ["Hf", 0.6614, 0.7943, 0.5635], ["Hf", 0.849, 0.076, 0.6617], ["O", 0.9954, 0.5467, 0.6774], ["O", 0.9073, 0.2452, 0.5457], ["Si", 0.3377, 0.6444, 0.6209], ["O", 0.3269, 0.2929, 0.4992], ["O", 0.7745, 0.8581, 0.9105], ["Hf", 0.1044, 0.8577, 0.5597], ["O", 0.9198, 0.4611, 0.5878], ["Hf", 0.5296, 0.4444, 0.4946], ["O", 0.4697, 0.0133, 0.5017], ["O", 0.4552, 0.9705, 0.7104], ["O", 0.2517, 0.0641, 0.5461], ["Si", 0.5519, 0.2264, 0.5976], ["O", 0.3578, 0.5159, 0.6348], ["O", 0.478, 0.952, 0.337], ["O", 0.3333, 0.482, 0.3516], ["O", 0.5192, 0.1951, 0.3197], ["O", 0.8159, 0.0001, 0.5772], ["Si", 0.0369, 0.5782, 0.6212], ["O", 0.8746, 0.8907, 0.6633], ["Si", 0.8568, 0.7709, 0.7704], ["Hf", 0.4145, 0.8247, 0.5126], ["Hf", 0.078, 0.0031, 0.6887], ["O", 0.7327, 0.7324, 0.7324], ["O", 0.1836, 0.8236, 0.4067], ["O", 0.9939, 0.7547, 0.4999], ["Si", 0.5893, 0.3251, 0.2851], ["O", 0.1625, 0.3894, 0.461], ["Si", 0.8488, 0.2983, 0.5891], ["Si", 0.9304, 0.1169, 0.541], ["O", 0.1002, 0.99, 0.6119], ["Hf", 0.4066, 0.1433, 0.4878], ["O", 0.9569, 0.7302, 0.3279], ["O", 0.4833, 0.5621, 0.4502], ["O", 0.6864, 0.2239, 0.5836], ["O", 0.1224, 0.5395, 0.4036], ["Si", 0.7513, 0.8598, 0.852], ["Si", 0.5531, 0.3396, 0.6999], ["O", 0.3819, 0.7527, 0.6639], ["Si", 0.1972, 0.1383, 0.5851], ["O", 0.2209, 0.7973, 0.5273], ["O", 0.4474, 0.7361, 0.3895], ["O", 0.8099, 0.7768, 0.4464], ["O", 0.9694, 0.0795, 0.3568], ["O", 0.2088, 0.0417, 0.4536], ["O", 0.3791, 0.8866, 0.8151], ["O", 0.4444, 0.0871, 0.6261], ["Hf", 0.1495, 0.1982, 0.4679], ["Si", 0.5221, 0.0968, 0.3621], ["O", 0.4952, 0.314, 0.2395], ["O", 0.0022, 0.4858, 0.4857], ["Si", 0.2336, 0.9843, 0.402], ["O", 0.664, 0.1605, 0.3872], ["Hf", 0.6421, 0.7713, 0.423], ["O", 0.6388, 0.4646, 0.3161], ["O", 0.7245, 0.3339, 0.2573], ["O", 0.8882, 0.1059, 0.7309], ["O", 0.5954, 0.8201, 0.4982], ["Si", 0.7473, 0.7403, 0.6735], ["O", 0.4625, 0.4154, 0.6976], ["Hf", 0.3187, 0.5478, 0.4179], ["O", 0.5574, 0.5713, 0.5577], ["Hf", 0.5374, 0.5099, 0.6259], ["O", 0.2291, 0.9654, 0.6878], ["O", 0.8204, 0.7812, 0.5439], ["O", 0.9416, 0.6197, 0.4133], ["O", 0.829, 0.1838, 0.3042], ["Hf", 0.0818, 0.6657, 0.3528], ["O", 0.5218, 0.7986, 0.7424], ["O", 0.6216, 0.7242, 0.6377], ["Si", 0.2519, 0.394, 0.3025], ["O", 0.2688, 0.5725, 0.8028], ["O", 0.6482, 0.9569, 0.6646], ["O", 0.4369, 0.7366, 0.575], ["Hf", 0.9322, 0.3692, 0.284], ["O", 0.0936, 0.1741, 0.5554], ["Si", 0.5092, 0.8696, 0.6937], ["O", 0.0484, 0.7216, 0.6093], ["Si", 0.1398, 0.4431, 0.7777], ["O", 0.5901, 0.7944, 0.8459], ["O", 0.7322, 0.5511, 0.4926], ["O", 0.1783, 0.1703, 0.7327], ["O", 0.5073, 0.2742, 0.5495], ["Hf", 0.1025, 0.676, 0.4654], ["Hf", 0.0003, 0.1144, 0.7855], ["Hf", 0.8926, 0.5041, 0.7361], ["O", 0.9466, 0.0847, 0.4853], ["O", 0.9265, 0.2783, 0.4172], ["O", 0.9149, 0.6697, 0.7638], ["Hf", 0.8206, 0.1254, 0.3722], ["O", 0.9832, 0.9231, 0.7569], ["O", 0.1685, 0.0168, 0.3559], ["O", 0.1983, 0.232, 0.3999], ["O", 0.2616, 0.7192, 0.3248], ["Si", 0.4225, 0.7919, 0.336], ["O", 0.0631, 0.1625, 0.6554], ["O", 0.1833, 0.4269, 0.7222], ["O", 0.6782, 0.6727, 0.2477], ["O", 0.3069, 0.2596, 0.6187], ["O", 0.8752, 0.2513, 0.6411], ["Si", 0.0347, 0.4096, 0.4433], ["O", 0.2017, 0.2333, 0.3065], ["Hf", 0.5469, 0.6037, 0.2999], ["Hf", 0.2403, 0.3224, 0.6831], ["O", 0.535, 0.3072, 0.4537], ["O", 0.8013, 0.7641, 0.8246], ["O", 0.3996, 0.067, 0.402], ["O", 0.9651, 0.4495, 0.2175], ["Si", 0.39, 0.048, 0.6828], ["O", 0.0978, 0.3038, 0.8069], ["O", 0.6905, 0.3944, 0.7297], ["O", 0.1486, 0.0872, 0.8356], ["O", 0.6641, 0.6668, 0.3646], ["Si", 0.1266, 0.1361, 0.3529], ["O", 0.1231, 0.412, 0.2919], ["H", 0.7155, 0.7602, 0.233], ["H", 0.433, 0.3486, 0.2442], ["H", 0.7446, 0.3837, 0.227], ["H", 0.0559, 0.4886, 0.2053], ["H", 0.2302, 0.1732, 0.84], ["H", 0.4028, 0.9556, 0.7908], ["H", 0.176, 0.0262, 0.8224], ["H", 0.8674, 0.9066, 0.9205]]}, "structure_after_r2scan": {"lattice_angstrom": [[11.424, 0.0, 0.0], [-5.712, 9.894, 0.0], [0.0, 0.0, 27.49]], "sites_fractional": [["W", 0.1588, 0.6123, 0.0689], ["Se", 0.8251, 0.2782, 0.0079], ["Se", 0.8228, 0.2756, 0.1287], ["W", 0.3257, 0.9456, 0.0691], ["Se", 0.9925, 0.6125, 0.0082], ["Se", 0.9922, 0.6128, 0.1296], ["W", 0.159, 0.1121, 0.0693], ["Se", 0.8259, 0.7772, 0.0096], ["Se", 0.8263, 0.7794, 0.13], ["W", 0.3268, 0.4458, 0.0692], ["Se", 0.9922, 0.1113, 0.0082], ["Se", 0.9922, 0.1124, 0.1299], ["W", 0.4926, 0.7781, 0.0692], ["Se", 0.1595, 0.4455, 0.0084], ["Se", 0.1593, 0.4449, 0.1292], ["W", 0.4925, 0.2784, 0.0694], ["Se", 0.159, 0.9456, 0.0084], ["Se", 0.1598, 0.9461, 0.1302], ["W", 0.6585, 0.6112, 0.0698], ["Se", 0.3261, 0.2787, 0.0086], ["Se", 0.3258, 0.2788, 0.1301], ["W", 0.8253, 0.9455, 0.0691], ["Se", 0.4934, 0.6119, 0.0084], ["Se", 0.4922, 0.6118, 0.1305], ["W", 0.6575, 0.1103, 0.0683], ["Se", 0.326, 0.7787, 0.0084], ["Se", 0.3256, 0.7786, 0.1298], ["W", 0.8259, 0.4453, 0.069], ["Se", 0.4913, 0.112, 0.0081], ["Se", 0.4926, 0.1115, 0.1299], ["W", 0.9936, 0.7792, 0.0694], ["Se", 0.6587, 0.4454, 0.0087], ["Se", 0.6598, 0.4446, 0.1304], ["W", 0.9916, 0.278, 0.0687], ["Se", 0.6585, 0.9439, 0.008], ["Se", 0.6586, 0.9453, 0.1299], ["O", 0.4525, 0.1991, 0.713], ["O", 0.738, 0.6127, 0.6528], ["Hf", 0.4391, 0.7631, 0.8059], ["O", 0.5045, 0.7622, 0.2988], ["Si", 0.833, 0.7168, 0.4925], ["O", 0.5894, 0.3583, 0.6384], ["O", 0.378, 0.474, 0.2642], ["O", 0.0099, 0.4715, 0.7752], ["O", 0.1831, 0.5987, 0.6084], ["O", 0.8554, 0.0215, 0.8304], ["Hf", 0.8043, 0.6151, 0.3638], ["O", 0.9145, 0.502, 0.3303], ["O", 0.2984, 0.6956, 0.4666], ["O", 0.709, 0.9495, 0.3938], ["Hf", 0.6624, 0.8055, 0.5626], ["Hf", 0.8533, 0.0874, 0.6618], ["O", 0.0006, 0.5623, 0.6771], ["O", 0.9138, 0.2584, 0.5462], ["Si", 0.3408, 0.6575, 0.6209], ["O", 0.3273, 0.3028, 0.5001], ["O", 0.7835, 0.8679, 0.9104], ["Hf", 0.1056, 0.8706, 0.5581], ["O", 0.9224, 0.4729, 0.5881], ["Hf", 0.5288, 0.4551, 0.4944], ["O", 0.4733, 0.0255, 0.5024], ["O", 0.4614, 0.9844, 0.7101], ["O", 0.2562, 0.0759, 0.5456], ["Si", 0.556, 0.2386, 0.5969], ["O", 0.3616, 0.5291, 0.6341], ["O", 0.4788, 0.9636, 0.3383], ["O", 0.333, 0.4982, 0.351], ["O", 0.5186, 0.2079, 0.3237], ["O", 0.8194, 0.0119, 0.5773], ["Si", 0.04, 0.5921, 0.6206], ["O", 0.8796, 0.9029, 0.6625], ["Si", 0.8612, 0.7829, 0.7694], ["Hf", 0.4164, 0.8366, 0.5123], ["Hf", 0.0837, 0.0156, 0.688], ["O", 0.7371, 0.7437, 0.7312], ["O", 0.1827, 0.8347, 0.4061], ["O", 0.9945, 0.7653, 0.499], ["Si", 0.5875, 0.3355, 0.2877], ["O", 0.1638, 0.4005, 0.4616], ["Si", 0.8526, 0.3103, 0.5891], ["Si", 0.9335, 0.1279, 0.5408], ["O", 0.1051, 0.0029, 0.6114], ["Hf", 0.409, 0.1538, 0.4868], ["O", 0.9591, 0.7459, 0.33], ["O", 0.4835, 0.5719, 0.45], ["O", 0.6904, 0.2358, 0.5827], ["O", 0.1225, 0.5496, 0.4044], ["Si", 0.7591, 0.8716, 0.8525], ["Si", 0.558, 0.3522, 0.6991], ["O", 0.3853, 0.7646, 0.6644], ["Si", 0.2021, 0.1508, 0.5843], ["O", 0.224, 0.8124, 0.5267], ["O", 0.4487, 0.7482, 0.3903], ["O", 0.8079, 0.7761, 0.4431], ["O", 0.9839, 0.1026, 0.3664], ["O", 0.2071, 0.051, 0.4537], ["O", 0.3851, 0.8973, 0.8148], ["O", 0.4495, 0.0989, 0.6254], ["Hf", 0.1519, 0.2099, 0.4672], ["Si", 0.5242, 0.1074, 0.3642], ["O", 0.492, 0.3216, 0.2425], ["O", 0.009, 0.5024, 0.4877], ["Si", 0.2351, 0.9955, 0.4022], ["O", 0.6655, 0.1689, 0.3898], ["Hf", 0.6406, 0.7798, 0.4218], ["O", 0.6397, 0.4761, 0.318], ["O", 0.7194, 0.3384, 0.2599], ["O", 0.8953, 0.1181, 0.7305], ["O", 0.5965, 0.8305, 0.4975], ["Si", 0.7519, 0.7525, 0.6723], ["O", 0.4678, 0.4282, 0.6966], ["Hf", 0.3191, 0.558, 0.4176], ["O", 0.5594, 0.5843, 0.5573], ["Hf", 0.5411, 0.5222, 0.6252], ["O", 0.234, 0.977, 0.6868], ["O", 0.8204, 0.794, 0.541], ["O", 0.943, 0.628, 0.4134], ["O", 0.836, 0.1932, 0.3074], ["Hf", 0.0802, 0.6736, 0.3522], ["O", 0.5246, 0.8096, 0.7431], ["O", 0.6245, 0.7359, 0.6375], ["Si", 0.2516, 0.4116, 0.3019], ["O", 0.2734, 0.5839, 0.8026], ["O", 0.6526, 0.9669, 0.6654], ["O", 0.4387, 0.7496, 0.575], ["Hf", 0.9283, 0.3762, 0.2839], ["O", 0.0969, 0.1845, 0.5548], ["Si", 0.5128, 0.8808, 0.6943], ["O", 0.0513, 0.7351, 0.6078], ["Si", 0.1443, 0.4553, 0.7775], ["O", 0.598, 0.8075, 0.8458], ["O", 0.7324, 0.5584, 0.4941], ["O", 0.1831, 0.1822, 0.7318], ["O", 0.5099, 0.2856, 0.5491], ["Hf", 0.1062, 0.6896, 0.4649], ["Hf", 0.0064, 0.1257, 0.7855], ["Hf", 0.8975, 0.5164, 0.7356], ["O", 0.9481, 0.0946, 0.4851], ["O", 0.9243, 0.2908, 0.421], ["O", 0.9202, 0.6822, 0.7624], ["Hf", 0.8249, 0.1378, 0.3752], ["O", 0.9874, 0.9349, 0.7556], ["O", 0.178, 0.0366, 0.3559], ["O", 0.2228, 0.2563, 0.4012], ["O", 0.2627, 0.7308, 0.3258], ["Si", 0.4237, 0.8034, 0.3366], ["O", 0.0673, 0.1753, 0.6547], ["O", 0.1882, 0.4397, 0.7219], ["O", 0.6827, 0.6833, 0.2474], ["O", 0.3111, 0.2721, 0.6182], ["O", 0.8764, 0.2621, 0.6415], ["Si", 0.0361, 0.4225, 0.4453], ["O", 0.1997, 0.2504, 0.3072], ["Hf", 0.55, 0.6177, 0.2976], ["Hf", 0.2436, 0.3345, 0.6827], ["O", 0.5344, 0.319, 0.4532], ["O", 0.8068, 0.7756, 0.8236], ["O", 0.4014, 0.0752, 0.405], ["O", 0.9561, 0.4326, 0.2151], ["Si", 0.3951, 0.0601, 0.6822], ["O", 0.1012, 0.3153, 0.8063], ["O", 0.6955, 0.4067, 0.7288], ["O", 0.1501, 0.0936, 0.836], ["O", 0.6624, 0.6799, 0.363], ["Si", 0.1394, 0.1584, 0.3555], ["O", 0.122, 0.4294, 0.293], ["H", 0.7398, 0.7592, 0.2273], ["H", 0.43, 0.3568, 0.2448], ["H", 0.7268, 0.3642, 0.2259], ["H", 0.0448, 0.4656, 0.2015], ["H", 0.2274, 0.1745, 0.8482], ["H", 0.413, 0.9706, 0.7921], ["H", 0.1814, 0.0332, 0.8257], ["H", 0.8754, 0.9158, 0.9217]]}, "definitions": "The barrier for holes is the channel's valence edge less the insulator's, and that for electrons is the insulator's conduction edge less the channel's. By our own rule, the glass's valence edge passes over one filled level for every 20 anions, which in oxides usually puts it 0.2 to 0.7 eV under the highest, and with nitrogen can put it further. Its conduction edge passes over up to as many empty levels that are spread over fewer than ten atoms.", "run_times": ["r²SCAN and HSE06 on the channel in our DFT code, 2 runs (3 to 12 atoms): 24 to 45 s each on 16 vCPUs (AMD EPYC, Intel Xeon).", "melt, quench and vibrations of the glass with PET-MAD, 6 runs (108 atoms): 848 to 2,033 s each on 4 vCPUs (AMD EPYC, Intel Xeon).", "r²SCAN relaxation of the glass in our DFT code, 6 runs (108 atoms): 125 to 521 s each on 16 vCPUs (AMD EPYC, Intel Xeon).", "levels of the glass in our DFT code, once with HSE06 and twice with dielectric-dependent PBE0, 6 runs (108 atoms): 339 to 556 s each on 16 vCPUs (AMD EPYC).", "melt and quench of the film with PET-MAD, 16 runs (138 atoms): 853 to 2,186 s each on 4 vCPUs (AMD EPYC, Intel Xeon).", "relaxation of the sheet on the film with PET-MAD and D3, 16 runs (174 atoms): 344 to 822 s each on 4 vCPUs (AMD EPYC).", "r²SCAN+rVV10 relaxation of the stack in our DFT code, 16 runs (174 atoms): 112 to 174 s each on 16 vCPUs (AMD EPYC)."]}